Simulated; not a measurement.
{"formula": "MgFeIn4", "space_group": "Pmma", "property": "electric field gradients and quadrupole couplings", "method": {"name": "r²SCAN", "program": "dft", "known_error": "In our tests on 74 crystals, none a known magnet or with a U, 83 quadrupole couplings lay typically 10% from the measured ones, but small ones can be far off, and in four salts with nearly degenerate d orbitals Fe's Mössbauer splittings were mostly 1.6 to 3 times too large."}, "notes": ["The gradients are for atoms at rest. Vzz is the tensor's principal value of largest size. A coupling is the size of eQVzz/h, for the isotope's tabulated quadrupole moment Q (Stone, IAEA, INDC(NDS)-0833, 2021). A site's number counts its element's sites in the structure's order.", "Spin–orbit coupling is left out, which can move the gradients at and beside In. In our tests it moved some heavy elements' by next to nothing, and Bi's in Bi₂Se₃ by over half.", "The gradients are those of the magnetic state, whose order, uneven filling of the orbitals or slight distortion can give a site a gradient or an asymmetry that the structure's symmetry forbids. Where it makes a site's atoms differ, the largest is given. An NQR line leaves out the hyperfine field of that order, which would split it.", "The remaining notes are on the crystal's structure and ground state.", "r²SCAN puts the magnetic metals Cr, Fe and Co too low in energy beside many of their compounds, so one that has been made can seem unstable, most of all where that element is among its competing phases.", "r²SCAN can give a metal moments that are too large, or that the real one lacks, and can choose the wrong order."], "caution": "Some of these results are doubtful; see the notes after them.", "structure": {"cell": {"a": 9.065, "b": 3.984, "c": 7.331}, "sites": [["Mg", "2e", 0.25, 0, 0.4296], ["Fe", "2e", 0.25, 0, 0.8138], ["In", "2a", 0, 0, 0], ["In", "2f", 0.25, 0.5, 0.0994], ["In", "4j", 0.0682, 0.5, 0.6796]], "relaxed_in": "r²SCAN", "starting_structure": "a guess, made by putting other elements into a known structure and scaling its cell"}, "values": {"sites": {"Mg": {"Vzz_1e21_V_per_m2": -1.32, "asymmetry": 0.59, "isotope": "25Mg", "quadrupole_coupling_size_MHz": 6.36, "highest_NQR_line_MHz": 1.8}, "Fe": {"Vzz_1e21_V_per_m2": -2.76, "asymmetry": 0.73}, "In1": {"Vzz_1e21_V_per_m2": -21.6, "asymmetry": 0.08, "Vzz_axis": "towards a neighbouring Fe", "isotope": "115In", "quadrupole_coupling_size_MHz": 403, "highest_NQR_line_MHz": 67.2}, "In2": {"Vzz_1e21_V_per_m2": 5.72, "asymmetry": 0.54, "Vzz_axis": "along a", "isotope": "115In", "quadrupole_coupling_size_MHz": 107, "highest_NQR_line_MHz": 17.4}, "In3": {"Vzz_1e21_V_per_m2": 7.05, "asymmetry": 0.13, "Vzz_axis": "at 78° to its shortest bond (to Fe)", "isotope": "115In", "quadrupole_coupling_size_MHz": 132, "highest_NQR_line_MHz": 21.9}}}, "ground_state": {"method": "r²SCAN", "program": "dft", "energy_above_hull_meV_per_atom": 115, "magnetic_order": "antiferromagnetic"}, "notes_on_the_results": {"notes": ["By Löwdin's projections, In1's p orbital along the axis of Vzz holds 0.87 electrons, and the two across it 0.62 each on average; In2's p orbital along the axis of Vzz holds 0.64 electrons, and the two across it 0.81 each on average; In3's p orbital along the axis of Vzz holds 0.74 electrons, and the two across it 0.79 each on average. These counts move charge from anions to cations, so they compare only between sites with like neighbours, and to about 0.03 electron. In our tests such counts followed large changes of a gradient, but not always those of about 10%.", "At Mg and Fe, a coarser mesh of k-points may change the gradient by up to a quarter, or by 0.04 × 10²¹ V/m² where it is small.", "The remaining notes are on the crystal's structure and ground state.", "The crystal's relaxation moved far from the starting structure."]}, "run_times": {"this_property": ["r²SCAN single point with electric field gradients, 2 runs (12 atoms, spin-polarised): 73 s (320 k-points) and 2.4 min (660 k-points) on 16 vCPUs (AMD EPYC).", "r²SCAN single point (12 atoms, 320 k-points, spin-polarised): 79 s on 16 vCPUs (AMD EPYC).", "Together these used 78 vCPU-minutes."]}}